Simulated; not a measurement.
{"material": "amorphous Si₈₃Zn₁₇ oxide", "nominal_atomic_percent": {"O": 64.66, "Si": 29.33, "Zn": 6.01}, "how_its_cells_were_made": "The learned potential PET-MAD-S 1.6 cooled 6 melts of about 99 atoms (starting temperature 4100 to 4400 K) at 91 to 98 K/ps, with its pressure corrected to DFT's, to 45% of their starting temperature, and then to 300 K in a few ps. VASP, in r²SCAN+rVV10 without spin, then relaxed each glass's atoms and volume at 0 K. Springs kept the hot anions from pairing. So fast a quench leaves more disorder than a real glass has, and the composition may really crystallise or unmix.", "cell": "Number 1 of 6. One cell's values scatter about the glass's.", "atoms_in_the_cell": {"O": 64, "Si": 29, "Zn": 6}, "structure": {"method": "A learned potential's quench, last relaxed in r²SCAN+rVV10 by our DFT code.", "cubic_cell_side_angstrom": 11.017, "positions_angstrom": {"O": [[1.12, 10.28, 7.74], [4.42, 10.23, 10.39], [7.05, 5.92, 10.54], [5.27, 7.4, 9.15], [5.13, 1.14, 4.01], [10.89, 5.95, 9.8], [9.2, 6.53, 7.13], [8.85, 9.22, 4.25], [0.7, 6.16, 5.64], [4.4, 10.8, 1.83], [4.29, 6.3, 6.77], [7.74, 0.46, 3.98], [0.53, 2.26, 0.88], [2.85, 1.26, 6.05], [2.69, 1.21, 8.54], [4.66, 9.56, 3.95], [0.08, 7.99, 8.26], [7.82, 2.0, 8.07], [6.59, 9.35, 0.39], [4.12, 7.68, 1.37], [2.65, 3.32, 4.49], [9.09, 1.91, 10.49], [9.31, 2.65, 6.02], [0.29, 1.65, 7.35], [2.55, 3.58, 10.82], [9.24, 5.17, 5.25], [2.89, 5.32, 2.5], [4.68, 4.74, 9.73], [2.05, 8.28, 6.49], [7.27, 6.67, 4.86], [2.64, 0.56, 3.67], [7.47, 5.13, 2.79], [10.91, 4.6, 7.43], [0.28, 8.41, 4.54], [6.93, 2.64, 2.87], [9.4, 7.04, 3.11], [3.0, 2.76, 2.14], [0.36, 0.79, 9.78], [4.92, 0.27, 7.24], [6.84, 6.73, 7.28], [0.54, 1.74, 4.78], [2.82, 1.11, 0.2], [2.82, 6.15, 11.01], [7.02, 7.64, 2.33], [7.43, 4.41, 6.84], [6.95, 3.41, 10.0], [7.23, 10.21, 6.21], [2.57, 8.5, 9.1], [5.16, 8.7, 6.78], [6.77, 2.27, 5.6], [2.75, 7.3, 4.27], [4.96, 4.18, 3.53], [1.47, 7.4, 1.84], [2.13, 9.77, 0.94], [0.05, 3.4, 9.65], [9.7, 0.11, 5.81], [6.51, 9.82, 8.73], [5.65, 4.26, 1.09], [6.68, 0.82, 10.27], [8.94, 7.74, 9.97], [0.23, 8.45, 10.8], [10.69, 9.25, 2.19], [2.14, 4.95, 8.76], [4.51, 2.84, 7.48]], "Si": [[7.82, 6.63, 3.32], [6.1, 4.63, 10.59], [5.32, 7.23, 7.59], [7.84, 2.85, 6.67], [2.16, 2.42, 0.81], [0.87, 8.76, 1.2], [2.88, 6.65, 1.59], [3.39, 10.7, 0.56], [6.28, 4.09, 2.57], [6.66, 1.65, 4.12], [3.38, 3.95, 3.18], [8.39, 10.5, 5.1], [4.16, 11.02, 3.45], [10.53, 7.54, 9.7], [10.47, 1.53, 5.99], [10.08, 8.48, 3.5], [0.5, 4.74, 8.91], [3.1, 4.86, 10.08], [1.52, 8.74, 7.98], [7.66, 2.0, 9.7], [6.1, 10.32, 10.23], [2.15, 1.75, 4.71], [5.98, 10.09, 7.22], [3.79, 1.44, 7.35], [10.71, 2.08, 10.48], [1.45, 7.5, 5.17], [7.93, 5.88, 6.16], [1.15, 0.72, 8.36], [10.36, 5.62, 6.31]], "Zn": [[4.26, 4.54, 7.12], [7.54, 7.66, 0.41], [3.89, 7.96, 10.3], [7.85, 6.63, 8.89], [4.03, 8.26, 5.23], [5.49, 8.81, 2.19]]}}, "density": {"method": "The volume that VASP's r²SCAN+rVV10 gave after the learned potential's quench.", "known_error": "It was 4% from the measured density (root mean square) in 45 oxide glasses and dense films.", "g_per_cm3": 2.77}, "thermal_conductivity": {"method": "Calculated by the harmonic theory of Allen and Feldman, in r²SCAN+rVV10 without spin, by our plane-wave PAW DFT code. That relaxed the cell's atoms again at its volume, to 0.003 eV/Å, and found its force constants by perturbation theory, at 500 eV and Γ. They were interpolated to 4×4×4 wavevectors, with the long-ranged forces of the Born charges. A mode's diffusivity sums its couplings to the others by the heat flux, and we gave that sum's delta function a Gaussian's standard deviation of 1.5 meV, which is four spacings of the lower half of the modes. The modes have Bose–Einstein statistics, and the structure is frozen at every temperature. Anharmonicity, the long free paths of sound waves, any electrons' heat and a film's interfaces are left out.", "known_error": "It usually reads low, and it failed its check on films. For about 55 bulk oxide glasses at room temperature, it gave a median 0.8 of the measured value, and 0.65 to 1.1 for eight in ten. About a quarter of those were measured as diffusivities, which we multiplied by our own heat capacities. For 19 oxide and nitride films the median was 0.8 too, but that range was 0.5 to 1.6, and it predicted the changes between one laboratory's films no better than assuming none. In–Zn and In–Ga–Zn oxides read 0.45 to 0.75, and no oxide of Hf or Zr could be checked. Other temperatures are nearly unchecked, and the cold values can be much lower still, as Si₃N₄'s was at 100 K.", "at_300_k_w_per_m_k": 1.01, "along_x_y_and_z_at_300_k_w_per_m_k": [1.07, 1.06, 0.901], "by_temperature_w_per_m_k": {"100 K": 0.512, "150 K": 0.706, "200 K": 0.839, "250 K": 0.936, "300 K": 1.01, "400 K": 1.11, "500 K": 1.17, "600 K": 1.22}}, "dielectric_response": {"method": "Perturbation theory in r²SCAN+rVV10 by our DFT code, on a shifted 2×2×2 mesh, with the ions' part from the harmonic modes at Γ. One soft mode can dominate that part in a cell.", "known_error": "These weren't themselves checked against measurements. In 356 oxide cells both constants were a median 2% above those of a method in VASP, whose static constant erred by about 25% against measured oxides. That one was 1.6 to 1.8 times too high for five of nine films with much La or Zr, and only 0.4 to 0.6 of the four highest measured constants, those of Nb₂O₅, SrTa₂O₆, LaLuO₃ and a bismuth borate.", "electronic_dielectric_constant": 2.41, "static_dielectric_constant": 6.52, "mean_born_charges_e": {"O": -1.68, "Si": 3.29, "Zn": 2.01}}, "run_times": ["r²SCAN+rVV10 relaxation, perturbation theory with a field and Allen–Feldman sums in our DFT code (99 atoms): 394 s on 16 vCPUs (AMD EPYC)."]}